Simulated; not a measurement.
{"formula": "BaInGe", "space_group": "P6_3/mmc", "property": "electric field gradients and quadrupole couplings", "method": {"name": "r²SCAN", "program": "dft", "known_error": "In our tests on 74 crystals, 83 quadrupole couplings of various elements lay typically 10% from the measured ones, and within 25% four times in five, though small ones can be far off."}, "notes": ["The gradients are for atoms at rest. Vzz is the tensor's principal value of largest size. A coupling is the size of eQVzz/h, for the isotope's tabulated quadrupole moment Q (Stone, IAEA, INDC(NDS)-0833, 2021). A site's number counts its element's sites in the structure's order.", "Spin–orbit coupling is left out, which can move the gradients at and beside In. In our tests it moved some heavy elements' by next to nothing, and Bi's in Bi₂Se₃ by over half."], "caution": "Some of these results are doubtful; see the notes after them.", "structure": {"cell": {"a": 4.608, "c": 20.589}, "sites": [["Ba", "2a", 0, 0, 0], ["Ba", "2b", 0, 0, 0.25], ["In", "4f", "1/3", "2/3", 0.1396], ["Ge", "4f", "1/3", "2/3", 0.6077]], "relaxed_in": "r²SCAN", "starting_structure": "a calculated one from the Alexandria database"}, "values": {"sites": {"Ba1": {"Vzz_1e21_V_per_m2": 1.71, "asymmetry": 0.0, "isotope": "137Ba", "quadrupole_coupling_size_MHz": 9.78, "highest_NQR_line_MHz": 4.89}, "Ba2": {"Vzz_1e21_V_per_m2": 4.09, "asymmetry": 0.0, "isotope": "137Ba", "quadrupole_coupling_size_MHz": 23.3, "highest_NQR_line_MHz": 11.7}, "In": {"Vzz_1e21_V_per_m2": 1.85, "asymmetry": 0.0, "Vzz_axis": "along c", "isotope": "115In", "quadrupole_coupling_size_MHz": 34.5, "highest_NQR_line_MHz": 5.76}, "Ge": {"Vzz_1e21_V_per_m2": -2.48, "asymmetry": 0.0, "isotope": "73Ge", "quadrupole_coupling_size_MHz": 11.7, "highest_NQR_line_MHz": 1.96}}}, "ground_state": {"method": "r²SCAN", "program": "dft", "energy_above_hull_meV_per_atom": 19, "magnetic_order": "none"}, "notes_on_the_results": {"notes": ["By Löwdin's projections, In's p orbital along the axis of Vzz holds 0.73 electrons, and the two across it 0.65 each on average. These counts move charge from anions to cations, so they compare only between sites with like neighbours, and to about 0.03 electron. In our tests an imbalance of under 0.2 electron followed the gradient poorly.", "At Ba1, Ba2 and Ge, a coarser mesh of k-points may change the gradient by up to a quarter, or by 0.04 × 10²¹ V/m² where it is small.", "The remaining notes are on the crystal's structure and ground state.", "Learned potentials relaxed some other structures of this formula and put them higher, and DFT didn't calculate them, so one may still be lower."]}, "run_times": {"this_property": ["r²SCAN single point with electric field gradients (12 atoms, 784 k-points): 15 s on 16 vCPUs (AMD EPYC).", "r²SCAN single point with electric field gradients (12 atoms, 363 k-points): 22 s on 4 vCPUs (AMD EPYC).", "r²SCAN single point (12 atoms, 363 k-points): 27 s on 4 vCPUs (AMD EPYC).", "Together these used 7.3 vCPU-minutes."]}}